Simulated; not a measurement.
{"formula": "UCo4B", "space_group": "P6/mmm", "property": "surface energy and work function", "of": {"face": "(1 0 -1 2)", "termination": "Co, with CoB at 0.23 Å beneath it as cut"}, "method": {"name": "r²SCAN on a slab", "program": "dft", "known_error": "In our r²SCAN tests on four faces of Fe and Ni, work functions were 0.25 to 1.0 eV too low, and Fe's mean surface energy matched measurement; other magnets' are untested."}, "notes": ["The slab was started in the crystal's magnetic order, and no other was tried at the face.", "Its f electrons can settle in other orbitals than the crystal's, which isn't checked directly. In our tests that moved a metal's surface energy by about 0.1 J/m², and made an oxide's far too high.", "The surface stress is rough: in our test on one face of a metal, it went from 0.8 to 1.9 N/m with the mesh and the thickness.", "The moments are sizes, for each element's outermost atoms, however deep those lie. Each is within a sphere whose radius is about 0.4 of its atom's shortest bond, so a change in that bond at the face changes the value by that alone.", "The cut breaks 26.0 Co–Co (2.44 to 2.84 Å), 26.0 U–Co (2.84 to 3.16 Å), 7.4 Co–B (2.02 Å), 3.7 U–B (2.84 Å) and 3.7 U–U (3.41 Å) bonds per nm², for the two new faces together.", "The slab is bare and stoichiometric. A learned potential (PET-OMat) chose its cut and starting positions, from which r²SCAN relaxed it. A reconstruction may have been missed, and no other thickness was tried.", "The values leave out spin–orbit coupling.", "The remaining notes are on the crystal's structure and ground state.", "r²SCAN puts the magnetic metals Cr, Fe and Co too low in energy beside many of their compounds, so one that has been made can seem unstable, most of all where that element is among its competing phases.", "A partly filled 5f shell has several states in r²SCAN, and a calculation can end in one that is up to 0.1 eV per atom above the lowest, with another gap and another ranking of the magnetic orders. In our tests, r²SCAN's volumes for metals with moments on uranium ran from 4% too small to 7% too large.", "DFT can miss strong correlation in the 5f bands of uranium, so the real states at the Fermi level may be quite different.", "r²SCAN can give a metal moments that are too large, or that the real one lacks, and can choose the wrong order."], "caution": "Some of these results are doubtful; see the notes after them.", "values": {"surface_energy_J_per_m2": 2.33, "work_function_eV": 4.21, "tensile_surface_stress_averaged_over_directions_N_per_m": 0.8, "outer_atoms_move_out_from_slab_middle_A": {"Co": -0.1}, "moment_within_spheres_of_topmost_atoms_μB": {"Co": 0.81, "U": {"least": 1.23, "greatest": 1.99}}, "their_moment_within_spheres_in_the_crystal_μB": {"Co": 0.88, "U": {"least": 1.89, "greatest": 2.23}}}, "structure": {"cell": {"a": 4.927, "c": 6.821}, "sites": [["U", "1a", 0, 0, 0], ["U", "1b", 0, 0, 0.5], ["Co", "2c", "1/3", "2/3", 0], ["Co", "6i", 0.5, 0, 0.2904], ["B", "2d", "1/3", "2/3", 0.5]], "relaxed_in": "r²SCAN", "starting_structure": "a calculated one from the Materials Project", "slab": {"atoms": 96, "thickness_A": 10.7, "surface_cell": {"a": 4.93, "b": 21.85, "gamma": 90.0}}}, "ground_state": {"method": "r²SCAN", "program": "dft", "energy_above_hull_meV_per_atom": 12, "magnetic_order": "ferrimagnetic"}, "notes_on_the_results": {"notes": ["Relaxing forms new U–Co bonds of 2.05 Å in place of severed ones, and doubles the face's cell.", "It moves Co atoms by up to 1.8 Å, so the values are of a face that has rearranged, and may no longer end as it was cut.", "The remaining notes are on the crystal's structure and ground state.", "The ground state's moments on uranium are the spins alone, without the orbital moments that spin–orbit coupling brings. The real moments on uranium, and their order, may be quite different, and in many such metals they vanish."]}, "run_times": {"this_property": ["The learned potential PET-OMat, first guess at the structure, which DFT may not use (12 atoms): 9 s on 4 vCPUs (AMD EPYC).", "The learned potential PET-OMat, screening and relaxations of candidate slabs, 3 runs (at most 96 atoms): from 1.9 min (1 face) to 5.7 min (12 faces) on 16 vCPUs, summing to 11 min.", "r²SCAN relaxation in a fixed cell, 3 runs (spin-polarised, cell with vacuum): from 31 s (24 atoms, 64 k-points, 4 steps) to 19 min (96 atoms, 16 k-points, 12 steps) on 16 vCPUs (AMD EPYC), summing to 22 min.", "r²SCAN single point, 6 runs (spin-polarised): from 16 s (12 atoms, 1,210 k-points) to 10 min (24 atoms, 825 k-points) on 16 vCPUs (AMD EPYC), summing to 22 min.", "Together these used 14 vCPU-hours.", "These runs were for 3 cuts of its faces together."]}}